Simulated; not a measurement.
{"formula": "LaRuRhP2", "space_group": "I-4m2", "property": "electric field gradients and quadrupole couplings", "method": {"name": "r²SCAN", "program": "dft", "known_error": "In our tests on 74 crystals, 83 quadrupole couplings of various elements lay typically 10% from the measured ones, and within 25% four times in five, though small ones can be far off."}, "notes": ["The gradients are for atoms at rest. Vzz is the tensor's principal value of largest size. A coupling is the size of eQVzz/h, for the isotope's tabulated quadrupole moment Q (Stone, IAEA, INDC(NDS)-0833, 2021)."], "caution": "Some of these results are doubtful; see the notes after them.", "values": {"sites": {"La": {"Vzz_1e21_V_per_m2": -3.03, "asymmetry": 0.0, "Vzz_axis": "along c", "isotope": "139La", "quadrupole_coupling_size_MHz": 15.1, "highest_NQR_line_MHz": 3.24}, "Ru": {"Vzz_1e21_V_per_m2": 0.0}, "Rh": {"Vzz_1e21_V_per_m2": 2.16, "asymmetry": 0.0}, "P": {"Vzz_1e21_V_per_m2": 1.29, "asymmetry": 0.4}}}, "structure": {"cell": {"a": 3.947, "c": 11.49}, "sites": [["La", "2a", 0, 0, 0], ["Ru", "2c", 0, 0.5, 0.25], ["Rh", "2d", 0, 0.5, 0.75], ["P", "4e", 0, 0, 0.3576]], "relaxed_in": "r²SCAN", "starting_structure": "a calculated one from the Alexandria database"}, "ground_state": {"method": "r²SCAN", "program": "dft", "energy_above_hull_meV_per_atom": 5, "magnetic_order": "none"}, "notes_on_the_results": {"notes": ["At Ru, Vzz is under 0.005 in size, and is counted as zero.", "At Rh and P, a coarser mesh of k-points may change the gradient by up to a quarter, or by 0.04 × 10²¹ V/m² where it is small."]}, "run_times": {"this_property": ["r²SCAN single point with electric field gradients, 2 runs (5 atoms): 26 s (2,048 k-points) and 39 s (4,608 k-points) on 4 vCPUs (AMD EPYC)."]}}